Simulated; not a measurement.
{"formula": "Sc10In3Te3", "space_group": "P-62m", "property": "magnetic ground state among collinear orders", "method": {"name": "r²SCAN", "program": "dft", "known_error": "On metals with no moment on V to Ni or in an f shell in our tests, it told rightly whether a magnet has a net moment or is an antiferromagnet in 4 of 7, gave moments to 7 of 18 that have no magnetic order, and made weak magnets' moments several times too large. Its competing phases and elements may have used one too. Put on one zero, their energies agreed within 0.13 meV per atom in nine of ten, but about one magnetic run in fifty ended in another state."}, "notes": ["The moments are spins alone, and a site's is that within a sphere whose radius is about 0.4 of its atom's shortest bond.", "A label such as Sc3 counts that element's sites, in the structure's order.", "The values with spin–orbit coupling rest on a further run, with no atom moved and the spins started along c. All the others leave it out."], "caution": "Some of these results are doubtful; see the notes after them.", "structure": {"cell": {"a": 8.456, "c": 5.984}, "sites": [["Sc", "3f", 0.2368, 0, 0], ["Sc", "3g", 0.76, 0, 0.5], ["Sc", "4h", "1/3", "2/3", 0.2488], ["In", "3f", 0.6097, 0, 0], ["Te", "3g", 0.389, 0, 0.5]], "relaxed_in": "r²SCAN", "starting_structure": "a calculated one from the Alexandria database"}, "values": {"magnetic_order": "antiferromagnetic", "kind_of_order_is_decided_in_this_method": true, "net_moment_μB_per_formula_unit": 0.0, "site_moments_μB": {"Sc3": [0.24, -0.24]}, "with_spin_orbit": {"sizes_of_spin_moments_μB": {"Sc": {"from": 0.0, "to": 0.26}}}, "without_it_on_the_same_k_points": {"sizes_of_spin_moments_μB": {"Sc": {"from": 0.0, "to": 0.26}}}, "list_of_orders": [{"order": "the ground state's order (spins opposed in all of the Sc3–Sc3 pairs at 4.88 Å and all of the bridged Sc3–Sc3 pairs at 5.73 Å)", "energy_meV_per_magnetic_atom": -4.9}, {"order": "spins opposed in 2/3 of the Sc3–Sc3 pairs at 4.88 Å and 2/3 of the bridged Sc3–Sc3 pairs at 5.73 Å", "energy_meV_per_magnetic_atom": -3.5}, {"order": "spins opposed in 1/3 of the Sc3–Sc3 pairs at 4.88 Å and 1/3 of the bridged Sc3–Sc3 pairs at 5.73 Å", "energy_meV_per_magnetic_atom": -3.4}, {"order": "parallel spins", "energy_meV_per_magnetic_atom": 0}]}, "ground_state": {"method": "r²SCAN", "program": "dft", "energy_above_hull_meV_per_atom": 35}, "notes_on_the_results": {"notes": ["By their coarse meshes of k-points, the list's energies can be several meV off.", "Spins are parallel out to 3.01 Å, and opposed in all of the Sc3–Sc3 pairs at 4.88 Å and in all at 5.73 Å. The spins form alternating (100) layers, 2.4 to 4.9 Å apart. The pairs that Te bridges at over 140° are Sc–Te–Sc at 5.73 Å (144°), all opposed. DFT often gives a metal weak moments that the real one lacks, so this one's may not be real.", "This is the lowest state found from 18 collinear starts. The list's distances and energies, per magnetic atom, are from rougher runs with fewer k-points, on the structure relaxed from parallel spins. With the full k-points, and relaxed only where that promised a gain, this state lies 5.3 meV per magnetic atom below parallel spins. Relaxing this order promised next to no gain, so its structure is the one to which the parallel start relaxed. The list leaves out the state without moments, which lies at +13.1. The atoms that count as magnetic here are 2/5 of the Sc."]}}